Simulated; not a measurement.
{"material": "amorphous Al₄₇Hf₃₇Si₁₆ oxide", "family": "amorphous high-κ oxides", "design": {"base": "Al", "second": "Hf", "second_percent": 37, "third": "Si", "third_percent": 16, "fourth": null, "fourth_percent": 0, "nitrogen": 0}, "nominal_atomic_percent": {"Al": 17.0, "Hf": 13.38, "O": 63.83, "Si": 5.79}, "method": "One cell of this glass, which learned potentials quenched from the melt and DFT then relaxed. One cell's values scatter about the glass's. Springs kept the hot anions from pairing. So fast a quench leaves more disorder than a real glass has, and the composition may really crystallise or unmix. VASP then calculated the cells in r²SCAN+rVV10 at one k-point, without spin. A cell counts as relaxed if no force is over 0.15 eV/Å. A learned potential proposes how the ions follow a strain or a field, and directions in which it slides are pinned. That can leave one cell's modulus a fifth too high. The moduli are Voigt's averages, an upper bound. Neighbours are counted within 1.32 times the cation's usual distance to its three nearest anions, and their means are over the cations. The mean bond length averages each kind of bond's median. The formation energy is from the elements' crystals and molecules, whose runs had their own cutoff and k-meshes, with no correction. The electrons' responses are plain r²SCAN's. The spectrum is of independent electrons on a finer mesh, with the empty bands raised by HSE06's shift. Tauc's line is fitted where α is 30,000 to 200,000 per cm, and no gap is given where it ends well below the cells' lowest transitions. The index is at 633 nm, from ε∞ in a finite field, with that spectrum's dispersion.", "check_against_measurements": {"summary": "Against measurements on dense films and bulk glasses of oxides and oxynitrides, this method's mean error, and its root-mean-square error in a change, were: density 1% low and 5% (45 cases); Young's modulus 18% low and 21% (29 cases); index 1% high and 3% (34 cases); dielectric constant κ 3% low and 37% (76 cases); Tauc gap 13% low and 23% (31 cases, and 1 with no value). Over amorphous materials of all sorts, they were 1% high and 2% for 50 bond lengths, and 1% high and 13% for 53 coordination numbers. No formation energy or thermal conductivity was compared.", "properties": {"density": {"bar": "met", "least_change_taken_as_resolved": "12%"}, "Young's modulus": {"bar": "missed, with an error in a change of 21% (23% among films), against a bar of 11% and 64% for predicting no change", "least_change_taken_as_resolved": "26%"}, "refractive index": {"bar": "missed, with an error in a change of 4.1% among films, against a bar of 3.5% and 19% for predicting no change", "least_change_taken_as_resolved": "7%"}, "dielectric constant κ": {"bar": "missed, with an error in a change of 37% (45% among films), against a bar of 15% and 90% for predicting no change", "least_change_taken_as_resolved": "57%"}, "Tauc gap": {"bar": "missed, with an error in a change of 23%, against a bar of 9% and 39% for predicting no change", "least_change_taken_as_resolved": "26%"}, "mean bond length": {"bar": "missed, with an error in a change of 2.7% among films, against a bar of 2% and 22% for predicting no change", "least_change_taken_as_resolved": "4%"}, "mean coordination number": {"bar": "missed, with an error in a change of 13% (15% among films), against a bar of 10% and 69% for predicting no change", "least_change_taken_as_resolved": "17%"}}}, "atoms_in_the_cell": {"Al": 16, "Hf": 13, "O": 62, "Si": 6}, "density_g_per_cm3": 5.872, "youngs_modulus_gpa": 148.617, "mean_coordination": 5.286, "mean_bond_length_angstrom": 1.929, "formation_energy_ev_per_atom": -3.362, "static_dielectric_constant": 11.476, "refractive_index": 1.841, "tauc_gap_ev": 6.112, "bulk_modulus_gpa": 133.033, "shear_modulus_gpa": 56.56, "electronic_dielectric_constant": 3.322, "hse06_gap_between_levels_at_gamma_ev": 6.112, "failures": [], "structure_from_the_learned_potential": {"cubic_cell_side_angstrom": 10.359, "positions_angstrom": {"Al": [[2.593, 2.83, 0.362], [4.47, 8.576, 4.607], [3.256, 7.871, 1.987], [4.906, 5.247, 0.478], [8.029, 4.741, 1.667], [2.355, 5.088, 4.011], [9.886, 7.555, 9.237], [9.25, 7.763, 1.489], [2.834, 0.66, 9.1], [4.695, 0.515, 1.332], [10.013, 2.744, 9.704], [7.589, 2.7, 4.36], [5.696, 1.103, 7.838], [7.01, 0.026, 5.599], [5.009, 3.436, 2.318], [7.533, 7.401, 3.726]], "Hf": [[8.124, 0.24, 10.224], [0.954, 7.95, 4.202], [4.526, 1.721, 4.668], [8.407, 2.124, 7.345], [5.333, 8.381, 8.0], [9.17, 10.254, 3.245], [5.375, 5.352, 4.652], [8.344, 7.569, 6.446], [10.324, 2.998, 2.123], [9.53, 5.038, 4.606], [2.62, 6.764, 6.796], [0.354, 10.019, 6.85], [6.127, 8.258, 1.285]], "O": [[3.9, 4.321, 3.418], [10.185, 5.158, 2.521], [2.436, 8.349, 0.483], [6.335, 0.094, 0.769], [4.492, 9.235, 1.928], [8.472, 3.614, 3.086], [2.043, 6.434, 2.609], [1.059, 5.96, 5.017], [4.1, 3.687, 0.753], [5.513, 5.427, 9.24], [7.819, 8.796, 2.443], [9.239, 5.685, 6.61], [2.563, 2.51, 8.827], [1.144, 3.594, 4.232], [6.256, 8.24, 9.761], [5.447, 4.917, 6.531], [3.308, 1.105, 0.422], [4.638, 6.779, 1.323], [9.065, 3.709, 0.549], [9.844, 3.696, 8.228], [0.025, 8.688, 2.485], [10.345, 9.645, 4.79], [2.658, 1.361, 4.107], [9.01, 0.999, 1.466], [3.539, 2.528, 6.236], [0.839, 1.553, 6.132], [5.185, 10.208, 4.825], [6.259, 4.489, 1.56], [9.309, 7.125, 4.392], [7.89, 6.549, 1.845], [2.786, 4.805, 7.512], [6.417, 9.838, 7.218], [6.677, 7.129, 7.225], [9.02, 8.733, 10.338], [4.356, 0.133, 8.428], [5.64, 7.393, 3.813], [2.359, 5.787, 0.117], [1.53, 10.187, 8.394], [7.072, 1.484, 8.856], [3.479, 6.005, 5.09], [8.713, 0.434, 6.47], [3.588, 7.339, 8.615], [1.655, 4.043, 1.542], [2.928, 8.457, 3.708], [8.798, 6.18, 9.057], [1.446, 8.315, 6.177], [0.09, 6.705, 0.633], [7.45, 4.123, 7.99], [5.95, 3.335, 4.125], [7.631, 0.96, 4.093], [8.699, 3.295, 5.601], [4.957, 3.086, 8.219], [4.873, 1.716, 2.581], [7.421, 5.72, 4.508], [6.392, 1.761, 6.255], [1.156, 7.176, 8.611], [4.171, 8.076, 6.282], [9.47, 1.268, 8.948], [0.14, 1.499, 3.501], [7.589, 8.77, 5.007], [9.449, 8.554, 7.739], [0.884, 2.178, 0.415]], "Si": [[8.868, 4.991, 8.036], [2.371, 7.227, 9.703], [1.269, 1.962, 4.653], [5.844, 4.484, 8.013], [1.179, 5.665, 1.386], [3.355, 3.321, 7.625]]}}, "structure_relaxed_by_dft": {"cubic_cell_side_angstrom": 10.343, "positions_angstrom": {"Al": [[2.588, 2.823, 0.374], [4.467, 8.559, 4.598], [3.251, 7.855, 1.984], [4.908, 5.236, 0.481], [8.029, 4.739, 1.654], [2.348, 5.079, 4.001], [9.868, 7.548, 9.23], [9.232, 7.768, 1.49], [2.826, 0.641, 9.113], [4.694, 0.511, 1.34], [10.016, 2.749, 9.667], [7.575, 2.701, 4.342], [5.687, 1.101, 7.843], [6.994, 0.03, 5.59], [5.007, 3.43, 2.32], [7.524, 7.388, 3.713]], "Hf": [[8.125, 0.261, 10.206], [0.953, 7.939, 4.192], [4.534, 1.72, 4.67], [8.398, 2.127, 7.323], [5.334, 8.358, 7.99], [9.158, 10.241, 3.257], [5.36, 5.35, 4.629], [8.34, 7.573, 6.42], [10.288, 2.967, 2.109], [9.511, 5.025, 4.591], [2.62, 6.755, 6.786], [0.356, 10.001, 6.847], [6.127, 8.248, 1.289]], "O": [[3.886, 4.31, 3.411], [10.147, 5.138, 2.493], [2.426, 8.332, 0.482], [6.328, 0.081, 0.768], [4.481, 9.217, 1.925], [8.454, 3.6, 3.067], [2.028, 6.419, 2.605], [1.047, 5.95, 5.0], [4.096, 3.682, 0.757], [5.504, 5.421, 9.224], [7.816, 8.791, 2.437], [9.218, 5.687, 6.589], [2.558, 2.492, 8.824], [1.142, 3.595, 4.235], [6.26, 8.204, 9.745], [5.433, 4.907, 6.51], [3.3, 1.102, 0.443], [4.626, 6.764, 1.324], [9.043, 3.696, 0.525], [9.835, 3.704, 8.2], [0.029, 8.684, 2.485], [10.334, 9.637, 4.794], [2.658, 1.36, 4.104], [8.998, 1.02, 1.475], [3.524, 2.514, 6.233], [0.829, 1.561, 6.14], [5.181, 10.184, 4.818], [6.255, 4.488, 1.566], [9.296, 7.116, 4.376], [7.873, 6.546, 1.842], [2.78, 4.796, 7.511], [6.407, 9.825, 7.209], [6.674, 7.11, 7.197], [9.013, 8.737, 10.325], [4.354, 0.124, 8.436], [5.636, 7.388, 3.798], [2.337, 5.765, 0.111], [1.536, 10.145, 8.394], [7.068, 1.487, 8.851], [3.47, 5.998, 5.075], [8.691, 0.428, 6.455], [3.585, 7.325, 8.604], [1.649, 4.024, 1.551], [2.926, 8.434, 3.702], [8.772, 6.176, 9.045], [1.445, 8.298, 6.168], [0.077, 6.702, 0.629], [7.437, 4.115, 7.964], [5.941, 3.341, 4.123], [7.611, 0.965, 4.086], [8.682, 3.293, 5.583], [4.95, 3.073, 8.208], [4.883, 1.71, 2.586], [7.412, 5.711, 4.49], [6.376, 1.761, 6.25], [1.147, 7.157, 8.592], [4.174, 8.058, 6.273], [9.473, 1.267, 8.915], [0.135, 1.501, 3.514], [7.583, 8.768, 4.982], [9.433, 8.547, 7.736], [0.879, 2.166, 0.413]], "Si": [[8.847, 4.993, 8.015], [2.362, 7.211, 9.685], [1.271, 1.967, 4.657], [5.83, 4.477, 7.994], [1.161, 5.647, 1.381], [3.341, 3.306, 7.62]]}}, "run_times": ["melt and quench on the learned potential PET-MAD-S 1.6 (with VASP's single points, to correct its pressure), 6 runs (97 to 102 atoms): 4,329 to 8,425 s each on 4 vCPUs (AMD EPYC, Intel Xeon).", "r²SCAN+rVV10 relaxation in VASP, 6 runs (97 to 102 atoms): 252 to 567 s each on 16 vCPUs (AMD EPYC, Intel Xeon).", "r²SCAN response to a field in VASP, 4 runs (97 to 102 atoms): 633 to 1,356 s each on 16 vCPUs (AMD EPYC, Intel Xeon).", "r²SCAN+rVV10 force constants in VASP, 4 runs (97 to 102 atoms): 456 to 920 s each on 16 vCPUs (AMD EPYC, Intel Xeon).", "r²SCAN+rVV10 elastic constants in VASP, 6 runs (97 to 102 atoms): 637 to 1,121 s each on 16 vCPUs (AMD EPYC, Intel Xeon).", "HSE06 levels in VASP, 4 runs (97 to 102 atoms): 117 to 218 s each on 16 vCPUs (AMD EPYC, Intel Xeon).", "r²SCAN optical spectrum in VASP, 4 runs (97 to 102 atoms): 347 to 985 s each on 16 vCPUs (AMD EPYC, Intel Xeon)."]}